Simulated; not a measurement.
{"molecule": "TeO2F2", "what": "The cross section and rate for the ionisation of difluorodioxotellurium by electrons, with its polarisability, in the gas", "formula": "F2O2Te", "about": "Each species is calculated as one molecule in vacuum, in its lowest form found. Molecules are chosen to fill series, and some have never been made.", "series": ["The ions of MO2F2, in the gas", "The ions of TeO2X2, in the gas", "The ions of TeOₙF2, in the gas", "The ions of TeO2Fₙ, in the gas"], "method": {"structure": "The lowest form found of the neutral, a singlet, from starts that the learned potential OrbMol-v2 proposed. It was relaxed in ωB97X-D3(BJ), in PySCF.", "cross_section": "The binary-encounter-Bethe (BEB) model of Kim and Rudd (Phys. Rev. A 50, 3954), a formula with no fitted constant, on the binding and kinetic energies of Hartree–Fock orbitals from PySCF 2.15.1. Those are in def2-TZVP. The level with the largest share (79%) of the orbital that ωB97X-D3(BJ)'s ion lacks is moved to ωB97M-V's vertical ionisation energy, as is any that lies above that, and the others keep Hartree–Fock's energies, which are often too deep. The rates depend strongly on those levels, so they're rougher than the peak. It's the total over all the ions that a collision gives, but leaves out excitation followed by autoionisation. Orbitals of like energies are listed together. Atoms beyond Ne have that basis uncontracted, and SBKJC core potentials, after Huo and Kim (Chem. Phys. Lett. 319, 576). Ionisation from those cores is left out.", "on_G₀W₀'s_levels": "The same sum, on ωB97X-D3(BJ)'s orbitals in that basis, with their binding energies from PySCF's G₀W₀ (density-fitted, by analytic continuation), and with no level moved. Each estimates a band of the photoelectron spectrum, without spin–orbit coupling, though beyond about 20 eV a real band often breaks up into satellites. Levels that DFT puts deeper than 40 eV only keep DFT's energies, and are marked so. A level's make-up is Löwdin's, in the free atoms' orbitals.", "dipole_and_polarisability": "ωB97M-V without its VV10 term, in PySCF, with all electrons in x2c-TZVPPall and diffuse functions. The polarisability is the electronic part alone, from the dipole in small static fields."}, "checks_against_measurements": ["On 13 measured peak cross sections of main-group molecules (etchants, CO2 and halides of Si, Ga, Ge and Sn), BEB on Hartree–Fock's levels is off by a mean of 1.54 Å² (20.6%), and it misses the limits that were set beforehand (20% in values, 50% in their differences, and 85% of those with the right sign). Its mean signed error is -9.8%, and its largest is 3.71 Å². Its differences between related molecules are 38% off, and 10 of the 11 that are clearly not zero have the right sign. On those 13, BEB on G₀W₀'s levels is off by 22.7%, and misses the limits too. On 7 more (alcohols, oxides of nitrogen and C2H2), which are too few to judge, the two are off by 12.5% and 20.6%, or 16.1% and 19.5% with a rough value for SiMe4.", "The rates, and the cross sections away from the peak, aren't checked.", "On 240 measured photoelectron bands up to 20 eV, of 50 small closed-shell molecules with no metal (matched in order), G₀W₀ is off by a mean of 0.24 eV (1.6%) and at most 1.0 eV, which passes the limit of 3% that was set beforehand. On 58 measured first bands of closed shells, many with heavy atoms, G₀W₀ is off by a mean of 0.15 eV (1.3%) and at most 0.5 eV, which passes the limit of 3% that was set beforehand. Radicals' aren't checked.", "On 16 measured polarisabilities (of hydrides, halides, three metallocenes and OsO4), ωB97M-V is off by a mean of 0.31 Å³ (3.6%), which passes the limit of 6% that was set beforehand, as do its trends. It had no case like this one, so this counts as unchecked."], "vertical_ionisation_energy_eV": {"ωB97M-V": 12.73, "PBE0-D3(BJ)": 12.5, "r²SCAN-D4": 12.31, "B2GP-PLYP-D3(BJ)": 12.87, "CCSD(T)": 12.81}, "Hartree–Fock_orbitals_[binding_eV,kinetic_eV,electrons]": [[14.6, 60.5, 2, "moved to the ionisation energy"], [14.7, 59.1, 2], [15.4, 59.0, 4], [16.0, 58.8, 2], [18.3, 61.4, 2], [19.3, 87.0, 2], [19.7, 84.1, 2], [20.4, 76.3, 4], [21.1, 71.4, 2], [24.6, 60.0, 2], [36.1, 74.1, 2], [37.2, 66.8, 2], [45.1, 101.7, 4], [561.2, 794.7, 4], [717.6, 1013.5, 4]], "BEB_cross_section_Å²": {"15 eV": 0.124, "20 eV": 1.02, "30 eV": 3.3, "50 eV": 5.83, "70 eV": 6.88, "100 eV": 7.31, "200 eV": 6.58, "500 eV": 4.27, "1000 eV": 2.69}, "its_peak": {"eV": 107, "Å²": 7.32}, "BEB_rate_coefficient_for_Maxwellian_electrons_m³_per_s": {"kT = 2 eV": {"value": 2.6e-17, "with_the_methods'_highest_and_lowest_ionisation_energies": [2.5e-17, 3e-17]}, "kT = 3 eV": {"value": 3.8e-16, "with_the_methods'_highest_and_lowest_ionisation_energies": [3.7e-16, 4.1e-16]}, "kT = 5 eV": {"value": 4e-15, "with_the_methods'_highest_and_lowest_ionisation_energies": [4e-15, 4.2e-15]}, "kT = 10 eV": {"value": 3.1e-14, "with_the_methods'_highest_and_lowest_ionisation_energies": [3.1e-14, 3.2e-14]}}, "on_G₀W₀'s_levels": {"G₀W₀_levels_[binding_eV,kinetic_eV,electrons,make-up]": [[12.9, 61.9, 4, "98% O 2p"], [13.7, 60.7, 4, "80% O 2p"], [14.8, 66.3, 2, "69% O 2p"], [16.6, 73.3, 2, "61% F 2p, 26% O 2p"], [16.7, 87.9, 2, "98% F 2p"], [17.1, 84.4, 2, "98% F 2p"], [17.8, 70.2, 4, "70% F 2p"], [18.9, 70.7, 2, "76% F 2p"], [22.0, 62.1, 2, "39% F 2p, 23% Te 5s"], [30.4, 74.7, 2, "78% O 2s"], [31.6, 65.8, 2, "66% O 2s"], [38.3, 106.0, 2, "92% F 2s"], [39.0, 95.1, 2, "82% F 2s"], [524.5, 793.9, 4, "100% O 1s", "DFT's"], [675.6, 1012.9, 4, "100% F 1s", "DFT's"]], "BEB_cross_section_Å²": {"15 eV": 0.315, "20 eV": 1.68, "30 eV": 4.36, "50 eV": 7.19, "70 eV": 8.27, "100 eV": 8.66, "200 eV": 7.65, "500 eV": 4.9, "1000 eV": 3.07}, "its_peak": {"eV": 101, "Å²": 8.66}, "BEB_rate_coefficient_for_Maxwellian_electrons_m³_per_s": {"kT = 2 eV": 4.6e-17, "kT = 3 eV": 6.2e-16, "kT = 5 eV": 6e-15, "kT = 10 eV": 4.2e-14}, "agreement": "Its first level, at 12.92 eV, is 1% above ωB97M-V's vertical ionisation energy. Its peak is 18% above that on Hartree–Fock's levels, and its rate at kT = 3 eV is 63% above theirs."}, "in_ωB97M-V": {"dipole_moment_D": 0.41, "mean_polarisability_Å³": 6.46}, "atoms_in_ωB97X-D3(BJ)_Å": "Te 0.000 0.000 0.000; O 1.078 -1.194 -0.699; O 0.270 1.711 0.273; F -0.643 -0.708 1.581; F -1.627 -0.163 -0.861", "run_times": ["ωB97X-D3(BJ) relaxations of a neutral species, with its vibrations, and its single points in four functionals and with spin–orbit coupling, and its ions at that structure, its Hartree–Fock orbitals and its dipole in small fields, in PySCF (5 atoms): 332 s on 4 vCPUs (AMD EPYC).", "ωB97X-D3(BJ) single points of a neutral and its cation, with the neutral's Hartree–Fock orbitals and G0W0 levels, in PySCF (5 atoms): 73 s on 4 vCPUs (AMD EPYC)."]}